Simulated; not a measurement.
{"formula": "ZnNi3B4O10", "space_group": "P1", "property": "relaxed structure and formation energy", "method": {"name": "r²SCAN+U (U = 2.4 eV on Ni)", "program": "dft", "known_error": "On oxides and halides with a U in our tests, it missed measured formation enthalpies by 0.03 eV per atom and volumes by 1% on average. Its competing phases and elements may have used any of our builds. Put on one zero, their energies agreed within 0.13 meV per atom in nine of ten, but about one magnetic run in fifty ended in another state."}, "notes": ["A learned potential took the relaxation's first steps, and DFT finished it. No distortion of lower symmetry was looked for, except any that an order of spins or orbitals brings, so the crystal may be unstable against one.", "The hull is built from a list of measured and predicted phases of these elements, in the same method. Most of those were relaxed by a learned potential and then loosely by DFT, which in a few left the potential's cell as it was.", "The energies of the metals with a U, and of O₂, F₂ and Cl₂, each have a shift that is fitted to measured formation enthalpies.", "A label such as Ni1 counts that element's sites, in the structure's order.", "The formation energy is relative to hcp Zn, Ni's fitted energy, α-rhombohedral B and O₂'s fitted energy.", "Our list of phases has no other structure of this formula, so none was compared.", "The relaxed crystal is itself among the listed phases, one from the Materials Project.", "Its gap is called direct or indirect in the zone of the magnetic cell, which is twice as large as the crystal's primitive cell and folds its bands.", "In our tests on oxides of divalent Mn or Ni, the gap in r²SCAN with a U was mostly too narrow, by up to 1.8 eV.", "r²SCAN+U can choose the wrong magnetic order, or give one to a crystal that really has none."], "values": {"formation_energy_eV_per_atom": -2.091, "energy_above_hull_meV_per_atom": 19, "band_gap_eV": 4.08, "gap_is_direct": false, "least_direct_gap_eV": 4.11, "density_g_per_cm3": 4.35, "volume_Å3_per_atom": 9.42, "magnetic_order": "antiferromagnetic", "kind_of_order_is_decided_in_this_method": true, "net_moment_μB_per_formula_unit": 0.0, "dimensions_of_bonding": 3, "is_polar": true, "nearest_neighbours_Å": {"B–O": 1.34, "Zn–O": 1.95, "Ni–O": 2.0}, "neighbours": {"Zn": "6 O at 1.95 to 2.27 Å [ZnO₆ octahedron, uneven bonds, angles 62 to 110°]", "Ni1, Ni2 and Ni3": "6 O at 2.00 to 2.19 Å [NiO₆ octahedron, angles 64 to 111°]", "B1, B2, B3 and B4": "3 O at 1.34 to 1.42 Å", "O1": "2 B at 1.41 and 1.42 Å (137° apart) and 1 Zn at 2.18 Å", "O2": "2 B at 1.41 and 1.42 Å (137° apart) and 1 Ni at 2.14 Å", "O3, O4, O7 and O10": "1 B at 1.36 to 1.37 Å and 3 Ni at 2.03 to 2.19 Å", "O5": "1 B at 1.34 Å and 2 Zn at 1.95 and 2.00 Å", "O6": "1 B at 1.35 Å, 1 Ni at 2.04 Å and 2 Zn at 2.26 and 2.27 Å", "O8": "1 B at 1.34 Å and 2 Ni at 2.00 and 2.02 Å", "O9": "1 B at 1.38 Å, 1 Zn at 2.03 Å and 2 Ni at 2.07 and 2.11 Å"}, "shortest_distances_of_other_pairs_Å": {"Ni–Ni": 3.09, "Zn–Zn": 3.1, "Zn–Ni": 3.15}, "lowest_mixture_of_other_formulas": [{"formula": "Ni3(BO3)2", "space_group": "Pnnm", "share_of_atoms": 0.611, "formation_energy_eV_per_atom": -1.901, "structure_is_from": "the Materials Project"}, {"formula": "Zn4B6O13", "space_group": "I-43m", "share_of_atoms": 0.256, "formation_energy_eV_per_atom": -2.392, "structure_is_from": "the Materials Project"}, {"formula": "ZnB4O7", "space_group": "Pbca", "share_of_atoms": 0.133, "formation_energy_eV_per_atom": -2.529, "structure_is_from": "the Materials Project"}], "energy_above_that_mixture_meV_per_atom": 19}, "structure": {"cell": {"a": 3.104, "b": 6.178, "c": 9.135, "alpha": 104.26, "beta": 90.3, "gamma": 91.89}, "sites": [["Zn", "1a", -0.0001, 0.0019, 0.0042], ["Ni", "1a", 0.4613, 0.4207, 0.7079], ["Ni", "1a", 0.4926, 0.8372, 0.2565], ["Ni", "1a", 0.9731, 0.5947, 0.463], ["B", "1a", 0.0375, 0.5332, 0.0013], ["B", "1a", 0.0661, 0.0933, 0.5276], ["B", "1a", 0.3982, 0.3371, 0.1936], ["B", "1a", 0.4319, 0.8964, 0.7175], ["O", "1a", 0.1785, 0.3574, 0.0609], ["O", "1a", 0.2888, 0.0722, 0.6592], ["O", "1a", 0.4732, 0.5239, 0.3087], ["O", "1a", 0.478, 0.6918, 0.62], ["O", "1a", 0.5034, 0.9413, 0.8668], ["O", "1a", 0.5103, 0.1258, 0.186], ["O", "1a", 0.9589, 0.3081, 0.5393], ["O", "1a", 0.9648, 0.4923, 0.852], ["O", "1a", 0.9923, 0.7384, 0.1008], ["O", "1a", 0.9886, 0.9094, 0.4124]], "relaxed_in": "r²SCAN+U (U = 2.4 eV on Ni)", "before_relaxation": {"source": "a calculated one from the Materials Project", "space_group": "P1", "cell": {"a": 3.147, "b": 6.207, "c": 9.248, "alpha": 104.27, "beta": 90.61, "gamma": 92.33}, "sites": [["Zn", "1a", 0, 0, 0], ["Ni", "1a", 0.4583, 0.4219, 0.7096], ["Ni", "1a", 0.4963, 0.8381, 0.2567], ["Ni", "1a", 0.972, 0.5935, 0.4619], ["B", "1a", 0.0384, 0.5325, 0.0024], ["B", "1a", 0.0651, 0.0949, 0.5276], ["B", "1a", 0.4009, 0.3356, 0.1935], ["B", "1a", 0.4306, 0.8971, 0.7153], ["O", "1a", 0.1793, 0.3567, 0.0617], ["O", "1a", 0.2888, 0.0735, 0.6583], ["O", "1a", 0.4717, 0.5227, 0.3092], ["O", "1a", 0.4763, 0.6922, 0.6188], ["O", "1a", 0.4997, 0.9413, 0.8641], ["O", "1a", 0.5173, 0.1257, 0.1854], ["O", "1a", 0.9535, 0.3089, 0.5409], ["O", "1a", 0.9663, 0.4919, 0.8538], ["O", "1a", 0.9939, 0.738, 0.1015], ["O", "1a", 0.9937, 0.9109, 0.4117]]}}, "notes_on_the_results": {"notes": ["Through its 6 O, Zn shares edges with 2 Zn, 2 Ni and 1 B, and corners with 5 B. Through its 6 O, Ni1 shares edges with 4 Ni and 1 B, and corners with 5 B. Through its 6 O, Ni2 shares edges with 2 Zn and 4 Ni, and corners with 6 B. Through its 6 O, Ni3 shares edges with 6 Ni, and corners with 6 B. Through their 3 O, B1 and B4 each share corners with 2 Zn, 4 Ni and 1 B (B–O–B 137°). Through its 3 O, B2 shares an edge with 1 Ni, and corners with 5 Ni and 1 B (B–O–B 137°). Through its 3 O, B3 shares an edge with 1 Zn, and corners with 1 Zn, 4 Ni and 1 B (B–O–B 137°).", "Occupations of the d shells' natural orbitals, out of 1 for each spin, with U = 2.4 eV on Ni: Ni1, majority 1.00 × 4, 0.99 and minority 1.00 × 3, 0.13, 0.12; Ni2, majority 1.00 × 5 and minority 1.00 × 3, 0.13, 0.12; Ni3, majority 1.00 × 5 and minority 1.00 × 3, 0.13, 0.12."]}, "run_times": {"relaxation_and_ground_state": ["The learned potential PET-OMat, first guess at the structure, which DFT may not use (18 atoms): 9 s on 4 vCPUs (Intel Xeon).", "r²SCAN+U single point, 2 runs (18 atoms, spin-polarised): 21 s (60 k-points) and 2.2 min (240 k-points) on 4 vCPUs (Intel Xeon 6975P-C).", "r²SCAN+U single point (18 atoms, 240 k-points, spin-polarised): 4 s on one H100 GPU.", "r²SCAN+U single point (18 atoms, 240 k-points, spin-polarised): 54 s on 16 vCPUs (Intel Xeon).", "r²SCAN+U relaxation (18 atoms, 60 k-points, spin-polarised, 6 steps): 51 s on 4 vCPUs (Intel Xeon 6975P-C).", "r²SCAN+U single point (18 atoms, 60 k-points, light settings): 18 s on 4 vCPUs (AMD EPYC).", "r²SCAN+U single point, 37 runs (spin-polarised): from 6 s (18 atoms, 60 k-points, light settings) to 79 s (36 atoms, 120 k-points) on 16 vCPUs (AMD EPYC), summing to 9.2 min.", "r²SCAN+U single point with band energies, 2 runs (36 atoms, 120 k-points, spin-polarised): 67 s (bands at 15 k-points) and 82 s (bands at 132 k-points) on 16 vCPUs.", "r²SCAN+U single point with band energies (36 atoms, 120 k-points, bands at 61 k-points, spin-polarised): 6 s on one H100 GPU.", "Together these used 3.6 vCPU-hours and 10 s of an H100."]}}